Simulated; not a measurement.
{"formula": "N2TeS2", "space_group": "C2/m", "property": "refractive index and optical absorption", "method": {"name": "r²SCAN+rVV10 by independent particles, moved to HSE06's gap, without excitons, local fields, phonons or spin–orbit coupling", "program": "dft", "known_error": "In our tests on 54 crystals with direct gaps over 1.2 eV, it missed the refractive index measured below the gap by 3% on average, while Abbe numbers were about a quarter too high, and absorption near the edge was often only half the measured."}, "notes": ["Local fields would lower the index and the absorption most for light polarised perpendicular to its layers. In our tests on four layered semiconductors, that index less the one within the layers was 0.2 to 0.6 too high, so a large birefringence may be half the real one, and a small one many times too small or of the wrong sign. If p, d or f levels of Te form a band edge, spin–orbit coupling mixes them, which can brighten a weak or forbidden transition, though not one that parity forbids.", "The onsets share the error of HSE06's gap. In our tests on 150 semiconductors to which it gave 1 to 4 eV, HSE06 missed the measured gap by 0.3 eV on average, and was up to about 1 eV too narrow in ionic ones.", "Coordinates of k are in the reciprocal axes of the conventional cell.", "The remaining notes are on the crystal's structure and ground state.", "Without spin–orbit coupling, a narrow gap in r²SCAN+rVV10 of a compound of Sb, Te, Hg or Tl can be too wide as well as too narrow."], "caution": "Some of these results are doubtful; see the notes after them.", "structure": {"cell": {"a": 6.567, "b": 3.785, "c": 10.066, "beta": 109.91}, "sites": [["N", "4i", 0.4575, 0, 0.5382], ["Te", "2a", 0, 0, 0], ["S", "4i", 0.248, 0, 0.8368]], "relaxed_in": "r²SCAN+rVV10", "starting_structure": "a calculated one from the Alexandria database"}, "values": {"refractive_index_at_long_wavelengths": 3.11, "electronic_permittivity": 9.7, "refractive_index_at_589_nm": 3.82, "refractive_index_at_589_nm_by_polarisation": {"perpendicular to the ab plane": 2.9, "along b": 4.2, "along a": 4.2}, "birefringence_at_long_wavelengths": 0.609, "birefringence_at_589_nm": 1.301, "abbe_number": null, "onset_of_direct_absorption_at_1_per_μm_eV": 1.8, "onset_above_band_gap_eV": 0.72, "onset_of_direct_absorption_at_10_per_μm_eV": 1.83, "direct_absorption_at_589_nm_per_μm": 11, "efficiency_of_an_ideal_solar_cell_0.5_μm_thick_by_direct_absorption_percent": 13.8}, "ground_state": {"method": "r²SCAN+rVV10", "program": "dft", "energy_above_hull_meV_per_atom": 68, "magnetic_order": "none"}, "notes_on_the_results": {"notes": ["Every transition is moved up by 0.35 eV, which makes the least direct gap 1.80 eV, as in HSE06. The band gap in HSE06 is 1.08 eV, and without phonons nothing is absorbed between the two.", "The transition across r²SCAN+rVV10's least direct gap, at the zone-boundary point k = (0, 0, 0.5), is weak: its Kane energy 2|p|²/m is 0.15 eV, as a mean over polarisations. The first transition at that point whose mean Kane energy is 1 eV or more lies 0.75 eV higher. But absorption is strong just above that gap, so the transition across the least direct gap doesn't describe the edge.", "Up to 9 eV, the mean ε₂, smoothed by 0.1 eV, has 5 peaks, of which the lowest in energy and the most prominent are 12 at 2.6 eV, 16 at 3.6 eV, 10 at 5.0 eV and 2.6 at 6.6 eV.", "Light of 589 nm lies above the direct gap, so the index there is the real part of a complex one, which we haven't tested and which can change fast with the wavelength. The mean index rises by 0.1929 from 656 to 486 nm, for an Abbe number of 14.6, which doesn't count, since the crystal absorbs at or near those wavelengths.", "Sunlight (AM1.5G) offers 44.6 mA/cm² above the band gap of 1.08 eV, of which a film 500 nm thick on a mirror, with no reflection at its front, absorbs 19.6 by direct transitions. With only the radiative loss of a perfect absorber with that gap, a film's efficiency would be 13.8%. With so indirect a gap a real film also absorbs with a phonon's help, as silicon does, and could be far more efficient.", "Spin–orbit coupling, which is left out, narrows the least direct gap by 0.10 eV, and may move the onsets by as much."]}, "run_times": {"this_property": ["HSE06 single point with band energies (5 atoms, 120 k-points, bands at 6 k-points): 12 s on 16 vCPUs (AMD EPYC).", "r²SCAN+rVV10 single point with independent-particle optics (5 atoms, 300 k-points, 150-point k-mesh for the optics, 42 bands, k·p interpolation between the k-points): 30 s on 4 vCPUs (AMD EPYC).", "r²SCAN+rVV10 single point with independent-particle optics (5 atoms, 300 k-points, 1 k-point for the optics, 9 empty bands): 15 s on 4 vCPUs (AMD EPYC).", "Together these used 6.2 vCPU-minutes."]}}